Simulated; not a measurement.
{"formula": "Ge2BrF4", "space_group": "C2", "property": "spin–orbit splittings at the band edges", "method": {"name": "r²SCAN with spin–orbit coupling", "program": "dft", "known_error": "In our tests on 11 semiconductors with no atom heavier than tellurium, r²SCAN's split-off energies were typically 5% under the measured ones (in Carrier and Wei, arXiv:cond-mat/0403409), while its gaps are usually too narrow, and its spin splittings have had only one test against measurement (Sakano et al., arXiv:1205.3005)."}, "notes": ["The bands, and so the gap, were made self-consistent with spin–orbit coupling, with no atom moved.", "Coordinates of k are in the reciprocal axes of the conventional cell.", "The remaining notes are on the crystal's structure and ground state.", "The gap of a halide in r²SCAN+rVV10 is typically 25 to 35% too narrow, by our tests."], "structure": {"cell": {"a": 13.882, "b": 5.362, "c": 6.988, "beta": 100.42}, "sites": [["Ge", "2a", 0, 0, 0], ["Ge", "2b", 0, 0.1599, 0.5], ["Ge", "4c", 0.1731, 0.5201, 0.3559], ["Br", "4c", 0.1337, 0.6867, 0.995], ["F", "4c", 0.0267, 0.9291, 0.33], ["F", "4c", 0.0303, 0.4092, 0.3363], ["F", "4c", 0.1231, 0.1753, 0.6213], ["F", "4c", 0.1942, 0.2241, 0.258]], "relaxed_in": "r²SCAN+rVV10", "starting_structure": "a calculated one from the Alexandria database"}, "values": {"r²SCAN_gap_without_the_coupling_eV": 3.8, "r²SCAN_gap_with_the_coupling_eV": 3.76, "valence_top_at": "near k = (0.31, 0.44, −0.5)", "conduction_bottom_at": "zone-boundary point k = (1, 0, −0.5)", "valence_spin_splitting_meV": 15, "valence_spin_splitting_coefficient_α_eV_Å": 0.09, "conduction_spin_splitting_meV": 0, "conduction_spin_splitting_coefficient_α_eV_Å": "under 0.05"}, "ground_state": {"method": "r²SCAN+rVV10", "program": "dft", "energy_above_hull_meV_per_atom": 53, "magnetic_order": "none"}, "notes_on_the_results": {"notes": ["Without the coupling, neither edge is a threefold level that lies clear of the other bands, so no split-off energy is given.", "Spins at the valence edge: the band's two branches lie 15 meV apart. The edge lies 0.113 Å⁻¹ from the zone-boundary point k = (0.5, 0.5, −0.5), where time reversal makes them meet, and 3.4 meV higher than the band there. Near that point they part by 2αk, with a linear coefficient α of 0.09 eV Å roughly along [0 1 0], under 0.05 roughly along [1 1 3], and next to nothing at right angles to both. The spins mix Rashba's pattern with a radial one. Their component along any one axis makes up at most 79% of their squared length, with each direction of k weighted by its splitting squared. The points that are equivalent to it, or nearly, have other axes, and over them all the share is 55%. Rashba's pattern makes up 37% of the spins' squared length, with the same weights.", "Spins at the conduction edge: the band's two branches lie within 1 meV of each other. Near the zone-boundary point k = (1, 0, −0.5) they have no splitting that is linear in k, or one with a coefficient under 0.05 eV Å. The fit gives about 0.046, which is too small to be resolved here.", "The remaining notes are on the crystal's structure and ground state.", "The crystal's relaxation began in space group P1 with 14 atoms in the primitive cell, and ended within 0.03 Å of the higher symmetry of space group C2."]}, "run_times": {"this_property": ["r²SCAN single point (14 atoms, 45 k-points): 27 s on 4 vCPUs (Intel Xeon).", "r²SCAN single point (14 atoms, 175 k-points): 34 s on 16 vCPUs (Intel Xeon).", "r²SCAN single point with band energies, 2 runs (14 atoms, 45 k-points): 13 s (bands at 156 k-points) and 14 s (bands at 67 k-points) on 16 vCPUs (Intel Xeon).", "r²SCAN single point with band energies (14 atoms, 45 k-points, bands at 30 k-points): 47 s on 4 vCPUs (Intel Xeon).", "r²SCAN+SOC single point with band energies (14 atoms, 45 k-points, with a search for the band edges over many further k-points): 50 s on 16 vCPUs (Intel Xeon).", "Together these used 35 vCPU-minutes."]}}